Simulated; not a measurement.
{"formula": "C10H10ClNO3", "space_group": "P-1", "property": "band gap", "method": {"name": "HSE06, without phonons or spin–orbit coupling, but for the values that name the coupling", "program": "dft", "known_error": ""}, "notes": ["Coordinates of k are in the reciprocal axes of the conventional cell."], "values": {"band_gap_eV": 3.17, "gap_type": "indirect, but nearly direct", "valence_top_at": "zone-boundary point k = (0, 0.5, 0)", "conduction_bottom_at": "zone-boundary point k = (0, 0.5, 0.5)", "least_direct_gap_eV": 3.19, "least_direct_gap_at": "Γ", "band_gap_with_spin_orbit_eV": 3.17}, "structure": {"cell": {"a": 4.294, "b": 10.169, "c": 11.24, "alpha": 80.27, "beta": 82.7, "gamma": 86.47}, "sites": [["C", "2i", 0.0389, 0.0292, 0.3056], ["C", "2i", 0.089, 0.1802, 0.8065], ["C", "2i", 0.1233, 0.9153, 0.1319], ["C", "2i", 0.1648, 0.0647, 0.6326], ["C", "2i", 0.1857, 0.019, 0.1879], ["C", "2i", 0.2354, 0.1738, 0.6864], ["C", "2i", 0.3561, 0.3749, 0.8136], ["C", "2i", 0.3998, 0.7161, 0.4971], ["C", "2i", 0.4451, 0.2757, 0.6317], ["C", "2i", 0.5063, 0.3732, 0.6965], ["H", "2i", 0.0295, 0.2886, 0.9481], ["H", "2i", 0.043, 0.6422, 0.7951], ["H", "2i", 0.0882, 0.113, 0.3472], ["H", "2i", 0.0559, 0.6376, 0.6078], ["H", "2i", 0.2307, 0.9044, 0.0412], ["H", "2i", 0.2954, 0.343, 0.2392], ["H", "2i", 0.2759, 0.0563, 0.5424], ["H", "2i", 0.3476, 0.0946, 0.1424], ["H", "2i", 0.3924, 0.45, 0.8678], ["H", "2i", 0.3299, 0.5503, 0.3427], ["O", "2i", 0.0908, 0.3851, 0.2608], ["O", "2i", 0.1551, 0.6402, 0.5192], ["O", "2i", 0.4967, 0.7711, 0.5725], ["N", "2i", 0.1558, 0.2818, 0.8633], ["Cl", "2i", 0.3224, 0.6936, 0.9151]], "relaxed_in": "r²SCAN+rVV10", "starting_structure": "a measured one from the Crystallography Open Database"}, "ground_state": {"method": "r²SCAN+rVV10", "program": "dft", "energy_above_hull_meV_per_atom": 187, "band_gap_eV": 2.42, "magnetic_order": "none"}, "notes_on_the_results": {"notes": ["At their nearest, the two edges' k-points lie 0.29 Å⁻¹ apart.", "Spin–orbit coupling doesn't change the gap in r²SCAN on this structure, and so is taken not to change HSE06's.", "The remaining notes are on the crystal's structure and ground state.", "Its volume ends 8% smaller than in the measured structure from which it began. The calculation leaves out thermal and zero-point expansion."]}, "run_times": {"this_property": ["HSE06 single point with band energies (50 atoms, 20 k-points, bands at 5 k-points): 32 s on 32 vCPUs (Intel Xeon).", "r²SCAN single point, 2 runs (50 atoms): 4 s (20 k-points) and 27 s (90 k-points) on 16 vCPUs.", "r²SCAN single point with band energies, 2 runs (50 atoms, 20 k-points): 7 s (bands at 44 k-points) and 25 s (bands at 88 k-points) on 16 vCPUs.", "r²SCAN+SOC single point with band energies (50 atoms, 20 k-points, with a search for the band edges over many further k-points): 32 s on 16 vCPUs (Intel Xeon).", "Together these used 42 vCPU-minutes.", "Of these, the runs added for a study of the band edges with spin–orbit coupling (methods run: r²SCAN, r²SCAN+SOC) used 25 vCPU-minutes.", "A calculation may also rest on runs that weren't added for it."]}}